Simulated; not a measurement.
{"formula": "TlPbNdBr6", "space_group": "P-31c", "property": "band gap", "method": {"name": "HSE06, without phonons or spin–orbit coupling, but for the values that name the coupling", "program": "Our DFT code (and our DFT code for the ground state's spin–orbit coupling)", "known_error": "In our tests on ten halides of Tl or Pb, HSE06 without spin–orbit coupling missed the measured gap by 0.3 eV on average, either way."}, "notes": ["Real 4f levels can lie within the gap, and absorb light below it.", "In our tests on five halides of Tl or Pb, HSE06's gap with the coupling was 0.4 to 1.0 eV narrower than the measured one.", "The remaining notes are on the crystal's structure and ground state.", "Nd is calculated as trivalent, with its 4f electrons held in the core, so their moment and levels are left out. Its PAW file is pslibrary's, regenerated with an added f projector that was set by agreement with VASP."], "structure": {"cell": {"a": 7.655, "c": 13.484}, "sites": [["Tl", "2b", 0, 0, 0], ["Pb", "2c", "1/3", "2/3", 0.25], ["Nd", "2d", "2/3", "1/3", 0.25], ["Br", "12i", 0.0121, 0.3714, 0.6261]], "relaxed_in": "r²SCAN+rVV10", "starting_structure": "a calculated one from the Alexandria database"}, "values": {"band_gap_eV": 4.25, "gap_type": "indirect", "valence_top_at": "Γ", "conduction_bottom_at": "M", "least_direct_gap_eV": 4.36, "least_direct_gap_at": "Γ", "band_gap_with_spin_orbit_eV": 3.59, "least_direct_gap_with_spin_orbit_eV": 3.59}, "ground_state": {"method": "r²SCAN+rVV10", "program": "Our DFT code, and our DFT code for spin–orbit coupling", "energy_above_hull_meV_per_atom": 68, "band_gap_eV": 3.74, "band_gap_with_spin_orbit_eV": 3.08, "magnetic_order_without_4f_moments": "none"}, "notes_on_the_results": {"notes": ["The gap with spin–orbit coupling is HSE06's, less the 0.66 eV that the coupling takes from the gap in r²SCAN+rVV10 on this structure. That is only an estimate. The least direct gap with it is estimated in the same way. HSE06 itself wasn't run with the coupling, which the build that ran it can't add with 4f electrons in the core.", "The remaining notes are on the crystal's structure and ground state.", "The earlier builds can't add it with PAW files that hold 4f electrons in the core. The two runs' gaps are 3.10 eV with the coupling and 3.76 eV without it, and the gap that is given adds that change to the ground state's own."]}, "run_times": {"this_property": ["Our DFT code, HSE06 single point with band energies (18 atoms, 12 k-points, bands at 2 k-points): 2.9 min on 16 vCPUs (Intel Xeon)."]}}